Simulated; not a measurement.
{"formula": "Ca2YbRuO6", "space_group": "P2_1/c", "property": "Mössbauer parameters", "of": {"nucleus": "99Ru"}, "method": {"name": "r²SCAN", "program": "dft", "known_error": "In our tests its isomer shifts missed 11 measured ones by 0.06 mm/s on average, of a range of 1.9."}, "notes": ["The parameters are for atoms at rest. Velocities are for the γ ray of 89.4 keV. The coupling is eQVzz, for the excited level's tabulated quadrupole moment Q of +231 mb (Stone, IAEA, INDC(NDS)-0833, 2021).", "The hyperfine field rests on the calculated magnetic order, leaves out its orbital and dipolar parts, which can be as large, and isn't given as a value. In our tests on two oxides, with parallel spins, it was 0.9 and 2.9 times the measured one.", "The isomer shift is against Ru metal, from the density at the nucleus by a straight line that is fitted to the measured shifts of 11 sites. Four of those are complex ions, which we calculated in salts of our own choice. We haven't compared this nucleus's calculated couplings with measured ones.", "Spin–orbit coupling is left out, which can move the gradients at and beside Yb. In our tests it moved some heavy elements' by next to nothing, and Bi's in Bi₂Se₃ by over half.", "The gradients are those of the magnetic state, whose order, uneven filling of the orbitals or slight distortion can give a site a gradient or an asymmetry that the structure's symmetry forbids.", "The gradient at Ru depends on how its open d shell is filled, which spin–orbit coupling, left out here, can change. In our tests on four salts of Fe with nearly degenerate d orbitals, the splittings were mostly 1.6 to 3 times too large.", "The remaining notes are on the crystal's structure and ground state.", "r²SCAN binds trivalent Yb too weakly, by about 0.6 eV for each Yb atom beyond its usual error, and divalent YbCl₂ by 0.4, in our tests against measurement. It also puts Yb's filled 4f levels too high, which narrows the gap of a compound of divalent Yb or closes it.", "Beside the open 4f shell of trivalent Ce, Eu or Yb, the gap in r²SCAN usually opens at the 4f levels, and was 4 to 8 times too narrow in our tests on five oxides.", "With spin–orbit coupling a gap in r²SCAN is usually too narrow, so it needn't be nearer the real one than the gap without.", "The magnetic orders were compared without spin–orbit coupling, which is strong on Ru, and can change which is lowest.", "r²SCAN can choose the wrong magnetic order, or give one to a crystal that really has none."], "values": {"sites": {"Ru": {"isomer_shift_mm_per_s": 0.07, "quadrupole_coupling_mm_per_s": -0.1, "Vzz_1e21_V_per_m2": -1.23, "asymmetry": 0.57, "Vzz_axis": "at 32° to its shortest bond (to O)", "contact_hyperfine_field_T": null}}}, "structure": {"cell": {"a": 5.507, "b": 5.728, "c": 9.623, "beta": 124.75}, "sites": [["Ca", "4e", 0.264, 0.0568, 0.7486], ["Yb", "2a", 0, 0, 0], ["Ru", "2d", 0.5, 0, 0.5], ["O", "4e", 0.1602, 0.0397, 0.2658], ["O", "4e", 0.2653, 0.6872, 0.052], ["O", "4e", 0.3762, 0.2165, 0.0582]], "relaxed_in": "r²SCAN", "starting_structure": "a calculated one from the Open Quantum Materials Database"}, "ground_state": {"method": "r²SCAN", "program": "dft", "energy_above_hull_meV_per_atom": 0, "magnetic_order": "antiferromagnetic"}, "notes_on_the_results": {"notes": ["At Ru the calculation gives a contact hyperfine field of size 48.8 T.", "By Löwdin's projections, Ru's d orbitals hold 5.93 electrons, and dxy + dx²−y² − (dxz + dyz)/2 − dz² is −0.01, with z along the axis of Vzz. These counts move charge from anions to cations, so they compare only between sites with like neighbours, and to about 0.03 electron. A positive imbalance makes Vzz more positive, but uneven p orbitals, which aren't counted, often outweigh it."]}, "run_times": {"this_property": ["r²SCAN single point with electric field gradients (20 atoms, 150 k-points, spin-polarised): 2.3 min on 16 vCPUs (AMD EPYC).", "r²SCAN single point (20 atoms, 150 k-points, spin-polarised): 3.4 min on 16 vCPUs (AMD EPYC).", "Together these used 91 vCPU-minutes."]}}